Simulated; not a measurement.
{"formula": "CoIr4", "space_group": "I4/m", "property": "surface energy and work function", "of": {"face": "(1 1 0)", "termination": "half a plane of Co, with Ir at 0.83 Å beneath it as cut"}, "method": {"name": "r²SCAN on a slab", "program": "dft", "known_error": "In our r²SCAN tests on four faces of Fe and Ni, work functions were 0.25 to 1.0 eV too low, and Fe's mean surface energy matched measurement; other magnets' are untested."}, "notes": ["The slab was started in the crystal's magnetic order, and no other was tried at the face.", "The surface stress is rough: in our test on one face of a metal, it went from 0.8 to 1.9 N/m with the mesh and the thickness.", "The moments are sizes, for each element's outermost atoms, however deep those lie. Each is within a sphere whose radius is about 0.4 of its atom's shortest bond, so a change in that bond at the face changes the value by that alone.", "The cut leaves half of one plane on each side, and a face that ends in a whole plane can have very different values.", "The cut breaks 37.3 Co–Ir (2.66 to 2.69 Å) and 24.8 Ir–Ir (2.66 to 2.68 Å) bonds per nm², for the two new faces together.", "The slab is bare and stoichiometric. A learned potential (PET-OMat) chose its cut and starting positions, from which r²SCAN relaxed it. A reconstruction may have been missed, and no other thickness was tried.", "The values leave out spin–orbit coupling.", "The remaining notes are on the crystal's structure and ground state.", "r²SCAN puts the magnetic metals Cr, Fe and Co too low in energy beside many of their compounds, so one that has been made can seem unstable, most of all where that element is among its competing phases.", "r²SCAN can give a metal moments that are too large, or that the real one lacks, and can choose the wrong order."], "caution": "The crystal's structure or ground state is in some doubt; see the notes after the results.", "structure": {"cell": {"a": 5.992, "c": 3.801}, "sites": [["Co", "2a", 0, 0, 0], ["Ir", "8h", 0.2015, 0.397, 0]], "relaxed_in": "r²SCAN", "starting_structure": "a calculated one from the Alexandria database", "slab": {"atoms": 40, "thickness_A": 17.0, "surface_cell": {"a": 4.64, "b": 7.1, "gamma": 77.6}}}, "values": {"surface_energy_J_per_m2": 3.06, "work_function_eV": 4.69, "tensile_surface_stress_averaged_over_directions_N_per_m": 1.8, "outer_atoms_move_out_from_slab_middle_A": {"Co": -0.23}, "moment_within_spheres_of_topmost_atoms_μB": {"Co": 2.2}, "their_moment_within_spheres_in_the_crystal_μB": {"Co": 1.97}}, "ground_state": {"method": "r²SCAN", "program": "dft", "energy_above_hull_meV_per_atom": 6, "magnetic_order": "antiferromagnetic", "kind_of_order_is_decided_in_this_method": false}, "notes_on_the_results": {"notes": ["Another cut of this face gives 3.06 J/m², as the mean of its two sides.", "The remaining notes are on the crystal's structure and ground state.", "The magnetic order is undecided, since the lowest states are too close to rank with confidence."]}, "run_times": {"this_property": ["The learned potential PET-OMat, first guess at the structure, which DFT may not use (20 atoms): 19 s on 4 vCPUs (Intel Xeon).", "The learned potential PET-OMat, screening and relaxations of candidate slabs, 3 runs (at most 96 atoms): from 50 s to 76 s (both of those: 1 face) on 16 vCPUs (AMD EPYC), summing to 3.2 min.", "r²SCAN relaxation in a fixed cell, 6 runs (spin-polarised, cell with vacuum): from 87 s (20 atoms, 100 k-points, 5 steps) to 7.5 min (80 atoms, 16 k-points, 5 steps) on 16 vCPUs (AMD EPYC), summing to 34 min.", "r²SCAN single point, 10 runs (spin-polarised): from 94 s (20 atoms, 900 k-points) to 12 min (80 atoms, 36 k-points, cell with vacuum) on 16 vCPUs (AMD EPYC), summing to 58 min.", "Together these used 25 vCPU-hours.", "These runs were for 6 cuts of its faces together."]}}